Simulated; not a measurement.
{"formula": "Sr3YCrO6", "space_group": "R-3c", "property": "magnetic ordering temperature, exchange couplings and magnons", "method": {"name": "r²SCAN+U (U = 1 eV on Cr) fit to collinear orders' energies, with a classical Monte Carlo", "program": "The DFT code and UppASD 6.0.2", "known_error": "On oxides and fluorides with a U it was mostly too low, and came within a quarter of the measured ordering temperature for 7 of 9 in our first test but only 1 of 11 in a second, where it gave 0.1 to 2 times the measured one, and it was far too high for a ferromagnetic iodide."}, "notes": ["These values belong to the calculated collinear order, which may well not be the real one, and another order would have others.", "The couplings are from the energies of collinear orders, with the relaxed crystal held. 10 runs were made, in cells of up to 44 atoms. The k-meshes have 16 to 32 points.", "The magnons are from linear spin-wave theory without anisotropy.", "The Curie–Weiss temperature is much rougher than an ordering temperature, and can have the wrong sign where couplings compete.", "A coupling's neighbours are the number of such pairs that an atom of its first site has, on average.", "With the same couplings, quantum spins S would have mean-field and Curie–Weiss temperatures (S + 1)/S times as large as these classical ones.", "With a U the couplings and magnons may still be too strong. Classical spins order too low, which can hide that in the temperature.", "The remaining notes are on the crystal's structure and ground state.", "In our tests on oxides, the gap in r²SCAN with a U missed measured ones by 0.5 eV on average, and was about as often too wide as too narrow.", "r²SCAN+U can choose the wrong magnetic order, or give one to a crystal that really has none."], "values": {"neel_temperature_K": 7.3, "mean_field_temperature_K": 16, "curie_weiss_temperature_K": -19, "model_keeps_the_order": true, "magnon_bandwidth_meV": 2.8, "fastest_magnon_speed_km_per_s": 2.3, "slowest_magnon_speed_km_per_s": 0.63, "mean_spins_with_what_they_induce_μB": {"Cr": 3.0}, "chief_couplings": [{"pair": "Cr–Cr", "distance_Å": 5.65, "neighbours": 2, "spins": "opposed", "J_meV": -1.8}, {"pair": "Cr–Cr", "distance_Å": 5.94, "neighbours": 6, "spins": "opposed", "J_meV": -0.15}, {"pair": "Cr–Cr", "distance_Å": 6.78, "neighbours": 6, "spins": "parallel", "J_meV": -0.06}]}, "structure": {"cell": {"a": 9.762, "c": 11.304}, "sites": [["Sr", "18e", 0.3664, 0, 0.25], ["Y", "6a", 0, 0, 0.25], ["Cr", "6b", 0, 0, 0], ["O", "36f", 0.021, 0.1746, 0.3906]], "relaxed_in": "r²SCAN+U (U = 1 eV on Cr)", "starting_structure": "a guess, made by putting other elements into a known structure and scaling its cell"}, "ground_state": {"method": "r²SCAN+U", "program": "dft", "energy_above_hull_meV_per_atom": 0, "magnetic_order": "antiferromagnetic"}, "notes_on_the_results": {"notes": ["They are fitted to E = −Σ J e·e over pairs of unit vectors, so a positive J favours parallel spins. There are 3 couplings, out to 6.8 Å, which take in those of longer bonds. The fit misses the energies by 0.01 meV per spin, where those energies span 4.5 meV per spin.", "All of one atom's couplings add up to: Cr +4.14 meV. In such a sum each counts as positive where it favours this order. In the model, parallel spins lie 4.5 meV per spin above this order, with the structure held.", "In the model this order is stable against every small turn, so no spiral, canting or other order lies lower."]}, "run_times": {"this_property": ["r²SCAN+U single point, 2 runs (22 atoms, 32 k-points, spin-polarised): 16 to 17 s each on 4 vCPUs (AMD EPYC).", "r²SCAN+U single point, 8 runs (44 atoms, 16 k-points, spin-polarised): 11 to 23 s each on 16 vCPUs (AMD EPYC), summing to 2.2 min.", "UppASD, classical Heisenberg Monte Carlo temperature scan with the model's ground state and spin waves (2 spins and 14 couplings per cell, supercells of some thousands of spins): 15 s on 16 vCPUs (Intel Xeon).", "Together these used 41 vCPU-minutes."]}}